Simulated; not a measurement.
{"formula": "BiMg2InO6", "space_group": "R3", "property": "phonon spectrum", "method": {"name": "harmonic phonons by finite displacements in r²SCAN", "program": "The DFT code for the forces and phonopy 4.13 for the interpolation, with our own scripts for the force constants and sums", "known_error": "In our tests of r²SCAN on insulators without moments, the highest optical frequency at Γ, without any longitudinal shift, was typically 1.3% from the measured one (91 crystals) and the entropy at 298 K 1.2% (62), with nine in ten within about 6 and 4%, but one soft polar mode was 30% too low."}, "notes": ["The force constants are from frozen waves at 4 distinct wavevectors, on a superlattice that is at least 10 Å across.", "The LO–TO splitting is from Born charges and ε∞ found by perturbation theory with r²SCAN.", "The optical frequencies at Γ are without the shift of the longitudinal modes.", "The sums over the modes are given whether or not the crystal survives to each temperature, and leave out anharmonicity and thermal expansion.", "An instability between the calculated wavevectors could be missed, as could a weak one to a uniform strain.", "The Debye temperature is that of a Debye spectrum with the same mean frequency, and can lie far from the usual one, which rests on the sound waves.", "The dispersion's lines are in the reciprocal axes of the conventional cell, and run from Γ up to the wave that doubles the primitive cell. A point with * is interpolated, which is least sure for the lowest branches, and can make a real mode imaginary. At ζ = 0 the longitudinal modes have their shift for that direction.", "Wavevectors q are in the reciprocal axes of the conventional cell.", "The vibrations are calculated without spin–orbit coupling, which can shift them with such heavy atoms.", "The remaining notes are on the crystal's structure and ground state.", "The gap of an oxide of Zn, Cd, In or tetravalent Sn in r²SCAN is often half the real one."], "values": {"has_imaginary_modes": false, "highest_frequency_cm-1": 647, "optical_frequencies_at_gamma_cm-1": [157, 178, 178, 224, 263, 263, 280, 280, 300, 300, 309, 348, 358, 358, 395, 405, 405, 442, 452, 452, 502, 505, 505, 542, 594, 594, 624], "highest_longitudinal_frequency_at_gamma_cm-1": 647, "frequencies_at_zone_boundary_cm-1": {"q = (0, 1/2, 1)": [95, 103, 114, 134, 139, 167, 234, 256, 272, 282, 290, 294, 318, 326, 349, 357, 371, 385, 399, 421, 452, 459, 488, 500, 527, 551, 566, 581, 621, 644], "q = (0, 0, 3/2)": [101, 101, 131, 131, 131, 144, 258, 274, 274, 293, 293, 296, 324, 324, 353, 353, 380, 398, 401, 401, 444, 444, 472, 523, 554, 554, 561, 561, 623, 641], "q = (1/2, 0, 1/2)": [104, 106, 117, 122, 141, 149, 235, 259, 278, 279, 299, 307, 320, 320, 334, 345, 372, 387, 402, 423, 443, 461, 473, 498, 531, 539, 567, 584, 634, 638]}, "dispersion_cm-1": {"(ζ, 0, 0)": {"ζ = 0": [0, 0, 0, 157, 178, 181, 224, 263, 275, 280, 282, 300, 303, 309, 348, 358, 368, 395, 405, 415, 442, 452, 499, 502, 505, 542, 569, 594, 624, 647], "ζ = 3/4*": [87, 91, 121, 138, 149, 153, 240, 265, 273, 280, 292, 309, 319, 331, 342, 348, 371, 381, 407, 430, 443, 457, 478, 501, 533, 541, 571, 578, 626, 641], "ζ = 3/2": [95, 103, 114, 134, 139, 167, 234, 256, 272, 282, 290, 294, 318, 326, 349, 357, 371, 385, 399, 421, 452, 459, 488, 500, 527, 551, 566, 581, 621, 644]}, "(ζ, ζ, 0)": {"ζ = 0": [0, 0, 0, 157, 178, 181, 224, 263, 275, 280, 282, 300, 303, 309, 348, 358, 368, 395, 405, 415, 442, 452, 499, 502, 505, 542, 569, 594, 624, 647], "ζ = 1/3*": [101, 107, 112, 127, 140, 149, 236, 261, 269, 285, 296, 303, 316, 326, 344, 355, 371, 383, 397, 422, 443, 464, 476, 503, 533, 542, 566, 583, 628, 640], "ζ = 1/2": [95, 103, 114, 134, 139, 167, 234, 256, 272, 282, 290, 294, 318, 326, 349, 357, 371, 385, 399, 421, 452, 459, 488, 500, 527, 551, 566, 581, 621, 644]}, "(0, 0, ζ)": {"ζ = 0": [0, 0, 0, 159, 178, 178, 249, 263, 263, 280, 280, 300, 300, 348, 358, 358, 373, 397, 405, 405, 452, 452, 463, 505, 505, 523, 594, 594, 623, 639], "ζ = 3/4*": [62, 62, 96, 152, 158, 159, 246, 266, 267, 286, 293, 305, 316, 325, 356, 358, 375, 401, 403, 404, 448, 450, 467, 520, 523, 523, 584, 587, 623, 640], "ζ = 3/2": [101, 101, 131, 131, 131, 144, 258, 274, 274, 293, 293, 296, 324, 324, 353, 353, 380, 398, 401, 401, 444, 444, 472, 523, 554, 554, 561, 561, 623, 641]}}, "density_of_states": {"bin_width_cm-1": 40, "percent_of_modes": [0, 1, 8, 9, 1, 3, 8, 12, 10, 8, 7, 7, 5, 7, 7, 4, 3]}, "mean_frequency_cm-1": 356, "mean_frequency_by_element_cm-1": {"Bi": 159, "Mg": 324, "In": 170, "O": 430}, "debye_temperature_of_the_mean_frequency_K": 682, "widest_gap_cm-1": 43, "branch_groups": [{"branches": 6, "range_cm-1": [0, 181], "kinetic_energy_percent": {"Bi": 41, "In": 41, "O": 11}}, {"branches": 22, "range_cm-1": [224, 594], "kinetic_energy_percent": {"O": 70, "Mg": 25}}, {"branches": 2, "range_cm-1": [621, 647], "kinetic_energy_percent": {"O": 93}}], "zero_point_energy_meV_per_atom": 66.2, "vibrational_free_energy_meV_per_atom": {"50 K": 66, "100 K": 65, "200 K": 57, "298 K": 42, "600 K": -40, "1000 K": -204}, "vibrational_entropy_J_per_K_mol_atoms": {"50 K": 0.9, "100 K": 3.8, "200 K": 11.2, "298 K": 18.0, "600 K": 33.1, "1000 K": 45.3}, "isochoric_heat_capacity_J_per_K_mol_atoms": {"50 K": 2.2, "100 K": 6.7, "200 K": 14.9, "298 K": 19.2, "600 K": 23.2, "1000 K": 24.3}, "isochoric_specific_heat_at_298_K_J_per_g_K": 0.41, "mean_on_site_force_constant_N_per_m": {"Bi": 466, "Mg": 163, "In": 256, "O": 191}, "rms_displacement_along_one_axis_at_298_K_Å": {"Bi": 0.056, "Mg": 0.073, "In": 0.064, "O": 0.074}, "rms_displacement_along_one_axis_at_0_K_Å": {"Bi": 0.026, "Mg": 0.049, "In": 0.032, "O": 0.053}, "rms_displacement_by_axis_at_298_K_Å": {"Bi": {"c": 0.058, "perpendicular to c": 0.055}, "Mg": {"c": 0.077, "perpendicular to c": 0.071}, "In": {"c": 0.067, "perpendicular to c": 0.062}, "O": {"c": 0.078, "perpendicular to c": 0.072}}}, "structure": {"cell": {"a": 5.339, "c": 14.292}, "sites": [["Bi", "3a", 0, 0, 0], ["Mg", "3a", 0, 0, 0.2075], ["Mg", "3a", 0, 0, 0.7063], ["In", "3a", 0, 0, 0.4935], ["O", "9b", 0.0332, 0.3615, 0.2709], ["O", "9b", 0.0457, 0.6826, 0.7693]], "relaxed_in": "r²SCAN", "starting_structure": "a calculated one from the Alexandria database"}, "ground_state": {"method": "r²SCAN", "program": "dft", "energy_above_hull_meV_per_atom": 0, "magnetic_order": "none"}, "notes_on_the_results": {"notes": ["The zone's boundary is listed only where a wave doubles the cell. The softest mode there has 58% of its kinetic energy on Bi, 26% on In and 11% on O."]}, "run_times": {"this_property": ["r²SCAN single point, 21 runs (10 atoms, 6×6×6 k-mesh): 18 to 28 s each on 4 vCPUs (AMD EPYC), summing to 9.0 min.", "r²SCAN single point, 72 runs (20 atoms, 108 k-points): 9 to 16 s each on 16 vCPUs, summing to 15 min.", "r²SCAN DFPT permittivity and Born charges with their ground state (10 atoms, 5×5×5 k-mesh, further k-points of its own for the field's response): 20 s on 16 vCPUs (AMD EPYC).", "phonopy, phonon spectrum and thermal properties from given force constants (10 atoms): 5 s on 4 vCPUs (AMD EPYC).", "phonopy, phonon density of states from given force constants (10 atoms): 3 s on 4 vCPUs (AMD EPYC).", "phonopy, phonon dispersion from given force constants (10 atoms): 2 s on 4 vCPUs (AMD EPYC).", "Together these used 4.6 vCPU-hours."]}}